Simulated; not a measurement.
{"formula": "Sr2CaPt4In3", "space_group": "P-4m2", "property": "orbital make-up of the electronic states", "method": {"name": "r²SCAN, with Löwdin's projections of the states", "program": "our DFT code", "known_error": "In our tests on 61 crystals, our DFT code and VASP agreed within 0.05 eV on a centre and 1 point on a share nine times in ten, but another choice of orbitals often changes a share by 10 to 60% of itself, and typically moves a centre by 0.1 eV, or by 0.3 for an early metal's d and 0.7 for a metal's p."}, "notes": ["Our DFT code projects the states on free atoms' orbitals, made orthogonal by Löwdin's method, and our own script averages over energy, so counts and shares are approximate.", "A shell's centre is the mean energy of the middle 80% of its filled states, over all its element's atoms, and its marks are the means around their 10% and 90% points. Its count includes its share of the bonds, so a formally empty shell has one too.", "Energies are from the Fermi level, and states are counted down to −12 eV, or −17 for In 5s and In 5p. A shell may have gaps between its marks, so its centre is a mean and needn't be a level. Weight in a distant band can pull a mark far out, and the centre too.", "Densities of states are of both spins, and are converged to about 5%, except beside narrow peaks and in dips. Those at the Fermi level are averaged over about 0.1 eV, so beside a steep edge they take in its tail.", "The rest of the states lies in shells that aren't named, such as most elements' outer s, or in no orbital, as between the atoms. Most metals' empty p shells aren't projected on, so their neighbours' counts and shares take in part of that weight.", "The empty d shells of Sr and Ca are projected on for the shares, and not for the counts.", "The d shells of Sr and Ca are wide enough to take in part of the neighbours' states, so their weight at the Fermi level can be too high.", "These states are calculated without spin–orbit coupling, which would split In 5p and Pt 5d."], "values": {"filled_shells": {"Pt 5d": {"electrons_per_atom": 9.3, "centre_eV": -2.97, "lower_mark_eV": -4.1, "upper_mark_eV": -2.0}, "In 5s": {"electrons_per_atom": 1.4, "centre_eV": -5.82, "lower_mark_eV": -7.6, "upper_mark_eV": -1.3}, "In 5p": {"electrons_per_atom": 2.4, "centre_eV": -2.81, "lower_mark_eV": -5.0, "upper_mark_eV": -0.3}}, "states_at_the_fermi_level_per_eV_per_atom": 0.5, "mean_states_per_eV_per_atom_in_ranges_from_the_fermi_level": {"−1.5 to 0 eV": 0.38, "−0.3 to 0 eV": 0.54, "0 to 0.3 eV": 0.47, "0 to 1.5 eV": 0.51}, "shares_at_the_fermi_level_percent": {"In 5p": 36, "Pt 5d": 22, "Sr 4d": 15, "Ca 3d": 6, "In 5s": 5, "the rest": 16}, "states_at_the_fermi_level_per_eV_per_atom_of_its_element": {"Sr 4d": 0.38, "Ca 3d": 0.29, "Pt 5d": 0.28, "In 5s": 0.087, "In 5p": 0.6}}, "structure": {"cell": {"a": 4.629, "c": 11.286}, "sites": [["Sr", "2g", 0, 0.5, 0.2743], ["Ca", "1a", 0, 0, 0], ["Pt", "1c", 0.5, 0.5, 0.5], ["Pt", "1d", 0, 0, 0.5], ["Pt", "2g", 0, 0.5, 0.856], ["In", "1b", 0.5, 0.5, 0], ["In", "2g", 0, 0.5, 0.6201]], "relaxed_in": "r²SCAN", "starting_structure": "a calculated one from the Alexandria database"}, "ground_state": {"method": "r²SCAN", "program": "our DFT code", "energy_above_hull_meV_per_atom": 86, "magnetic_order": "none"}, "notes_on_the_results": {"notes": ["Within 1.5 eV of the Fermi level the density of states, per eV and atom and averaged over about 0.1 eV, is highest (0.60) at +1.30 eV. Within 1.5 eV of the Fermi level it is lowest (0.18) at −0.85 eV."]}, "run_times": {"this_property": ["Our DFT code, r²SCAN single point with density of states, 2 runs (10 atoms, 256 k-points, 1,176-point k-mesh for the density of states): 44 to 48 s each on 16 vCPUs (AMD EPYC).", "Of these, the runs added for the analysis of the shells (methods run: r²SCAN) used 13 vCPU-minutes.", "Of these, the runs added for the analysis of the Fermi level (methods run: r²SCAN) used 12 vCPU-minutes.", "A calculation may also rest on runs that weren't added for it."]}}